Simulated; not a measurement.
{"formula": "LiTcF5", "space_group": "C2/c", "property": "altermagnetism and spin splitting", "method": {"name": "r²SCAN", "program": "dft", "known_error": "Its classing of a given order agreed with a second analysis for all 137 antiferromagnets in our tests, and r²SCAN overstated the largest splitting by 40% in the one metal that we set against photoemission (Yang et al., arXiv:2405.12575)."}, "notes": ["These values belong to the calculated collinear order, which may well not be the real one, and another order would have others.", "The remaining notes are on the crystal's structure and ground state.", "r²SCAN can choose the wrong magnetic order, or give one to a crystal that really has none."], "caution": "Some of these results are doubtful; see the notes after them.", "values": {"is_altermagnet": true, "largest_spin_moment_within_a_sphere_μB": 1.67, "wave_type": "d", "mean_splitting_in_the_top_1_eV_of_filled_states_eV": 0.024, "mean_splitting_in_the_bottom_1_eV_of_empty_states_eV": 0.012, "largest_splitting_in_those_filled_states_eV": 0.146, "is_clearly_below_other_sorts_of_order": false, "best_other_order_less_best_altermagnet_meV_per_magnetic_atom": 0.0}, "structure": {"cell": {"a": 8.094, "b": 7.029, "c": 7.651, "beta": 118.65}, "sites": [["Li", "4e", 0, 0.4291, 0.25], ["Tc", "4a", 0, 0, 0], ["F", "4e", 0, 0.9214, 0.25], ["F", "8f", 0.0394, 0.2604, 0.4555], ["F", "8f", 0.2338, 0.4559, 0.8533]], "relaxed_in": "r²SCAN", "starting_structure": "a calculated one from the Alexandria database"}, "ground_state": {"method": "r²SCAN", "program": "dft", "energy_above_hull_meV_per_atom": 19, "magnetic_order": "antiferromagnetic"}, "notes_on_the_results": {"notes": ["In the calculated order, spins are opposed in all of the Tc–Tc pairs at 3.83 Å and in all at 5.34 Å. The real crystal's pattern can be another.", "It is an altermagnet, of d-wave type. No translation or inversion takes one spin's atoms to the other's, but a twofold rotation does. So the two spins' bands are split, with a sign that changes across two surfaces through Γ. Of the orders that were searched, the best that isn't an altermagnet lies within 0.5 meV per Tc of it, which is too close to rank. That compares the best order of each sort on the structure and k-points of the search's rougher runs, and so leaves out what each gains by relaxing. The two oppose about the same shares of the near pairs of spins, so a list of orders by those shares may show them as one. An order that alternates from cell to cell is no altermagnet. For each of the 5 distinct ways to double the cell, the one that is most like this order was also run, with no atom moved from this order's own relaxed structure. The lowest of those, which alternates across the (100) planes, lies within 0.5 meV per Tc of it, which is too close to rank. The energy that is given for the best other order counts the lowest of the doubled cells too.", "The splittings leave out spin–orbit coupling, and are between each band and the same band of the other spin at its k-point. A mean splitting is over a mesh of 1,009 k-points that is skewed to keep off the planes where symmetry allows no splitting. The largest splitting found in the top 1 eV of the filled states is 0.15 eV, between −0.15 and −0.01 eV from the valence top, at the zone-boundary point k = (0.5, 0.5, 0). Bands are paired in order of energy, which understates a splitting where they cross. Here k is in the reciprocal axes of the conventional cell.", "The remaining notes are on the crystal's structure and ground state.", "Without a U, the gap in r²SCAN of a compound with moments on an open d shell can be several times too narrow."]}, "run_times": {"this_property": ["r²SCAN single point with band energies (14 atoms, 243 k-points, bands at 504 k-points, spin-polarised): 39 s on 16 vCPUs (Intel Xeon).", "r²SCAN single point, 6 runs (spin-polarised): from 6 s (14 atoms, 96 k-points) to 22 s (28 atoms, 48 k-points) on 16 vCPUs, summing to 88 s.", "Together these used 34 vCPU-minutes."]}}